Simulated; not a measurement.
{"formula": "Mg2Ga2Se2S3", "space_group": "P-3m1", "property": "effective masses", "method": {"name": "r²SCAN+rVV10 without spin–orbit coupling or phonons, as the bare bands' conductivity masses, averaged over each edge's carriers at 300 K", "program": "The DFT code and BoltzTraP2 26.3.1", "known_error": "In our tests against HSE06 with spin–orbit coupling, r²SCAN's mean masses were 8% off for the electrons of 12 semiconductors and 13% off for the holes of nine, which were mostly too light."}, "notes": ["A carrier's mass is the harmonic mean over directions.", "The distance to the next band is the least at one k-point, among the states within 0.1 eV of the edge.", "Spin–orbit coupling splits a degenerate valence top, and can make the holes' density-of-states mass lighter.", "Values are capped at 50 mₑ. A heavier mass is only rough, and the interpolation's noise can make it far too light.", "The remaining notes are on the crystal's structure and ground state.", "The gap in r²SCAN+rVV10 is typically 20 to 30% too narrow, by our tests."], "values": {"electron_mass_mₑ": 0.2, "electron_masses_by_direction_mₑ": {"in the ab plane": 0.15, "along c": 0.43}, "electron_density_of_states_mass_mₑ": 0.21, "effective_density_of_conduction_states_at_300_K_per_cm3": 2.3e+18, "conduction_bottom_at": "Γ", "distance_to_the_next_conduction_band_eV": 0.51, "hole_mass_mₑ": 2.2, "hole_masses_by_direction_mₑ": {"in the ab plane": 1.5, "along c": "over 50"}, "hole_density_of_states_mass_mₑ": 4.7, "effective_density_of_valence_states_at_300_K_per_cm3": 2.6e+20, "valence_top_at": "Γ", "distance_to_the_next_valence_band_eV": 0.0}, "structure": {"cell": {"a": 3.777, "c": 15.534}, "sites": [["Mg", "2d", "1/3", "2/3", 0.0964], ["Ga", "2d", "1/3", "2/3", 0.6789], ["Se", "2d", "1/3", "2/3", 0.3934], ["S", "1a", 0, 0, 0], ["S", "2d", "1/3", "2/3", 0.8193]], "relaxed_in": "r²SCAN+rVV10", "starting_structure": "a calculated one, made by putting other elements into a structure from the Materials Project or the Crystallography Open Database and relaxing it with the learned potential PET-OMat"}, "ground_state": {"method": "r²SCAN+rVV10", "program": "dft", "energy_above_hull_meV_per_atom": 2, "magnetic_order": "none"}, "notes_on_the_results": {"notes": ["Holes, whose edge lies at Γ: 1.47 mₑ in the ab plane and 87 along c, with a harmonic mean of 2.19. Their density-of-states mass, with all bands and valleys, is 4.74 mₑ. Two bands meet at the edge."]}, "run_times": {"this_property": ["r²SCAN+rVV10 single point with band energies, 2 runs (9 atoms, 72 k-points): 9 s (bands at 38 k-points) and 12 s (bands at 75 k-points) on 4 vCPUs (AMD EPYC).", "r²SCAN+rVV10 single point with band energies, 4 runs (9 atoms, 72 k-points): from 7 s (bands at 320 k-points) to 11 s (bands at 124 k-points) on 16 vCPUs (AMD EPYC), summing to 36 s.", "BoltzTraP2, band interpolation and Boltzmann transport (9 atoms, 6 bands, 457 irreducible k-points): 14 s on 4 vCPUs (Intel Xeon).", "Together these used 12 vCPU-minutes."]}}